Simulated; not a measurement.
{"formula": "CrIr2Zn2", "space_group": "I4/mmm", "property": "plasma frequency and Fermi velocity", "method": {"name": "r²SCAN", "program": "The DFT code and BoltzTraP2 26.3.1", "known_error": "In our tests on 28 metals, its plasma frequencies missed the measured ones by 13% in the median and were mostly too high, most of all in the magnets Fe and FeSn, at 1.7 and 2.6 times the measured."}, "notes": ["BoltzTraP2 interpolated the bands from 654 irreducible k-points. The sums over the Fermi surface are at 300 K, without spin–orbit coupling, averaged over magnetic domains. The plasma frequency is Drude's, unscreened. All electrons are taken to have one mean free path λ, which isn't calculated. Correlations that make electrons heavier are left out.", "These are the figures of the magnetic order that is given, and can change much with that order.", "The remaining notes are on the crystal's structure and ground state.", "r²SCAN puts the magnetic metals Cr, Fe and Co too low in energy beside many of their compounds, so one that has been made can seem unstable, most of all where that element is among its competing phases.", "r²SCAN can give a metal moments that are too large, or that the real one lacks, and can choose the wrong order."], "caution": "The crystal's structure or ground state is in some doubt; see the notes after the results.", "values": {"plasma_frequency_eV": 3.03, "rms_fermi_velocity_1e5_m_per_s": 4.0, "resistivity_times_mean_free_path_1e-16_ohm_m2": 24.2, "lowest_plasma_frequency_eV": 2.99, "highest_plasma_frequency_eV": 3.11, "resistivity_times_mean_free_path_along_best_axis_1e-16_ohm_m2": 23.4, "resistivity_times_mean_free_path_along_worst_axis_1e-16_ohm_m2": 25.9}, "structure": {"cell": {"a": 2.964, "c": 15.418}, "sites": [["Cr", "2a", 0, 0, 0], ["Ir", "4e", 0, 0, 0.3999], ["Zn", "4e", 0, 0, 0.2011]], "relaxed_in": "r²SCAN", "starting_structure": "a calculated one from the Alexandria database"}, "ground_state": {"method": "r²SCAN", "program": "dft", "energy_above_hull_meV_per_atom": 46, "magnetic_order": "antiferromagnetic"}, "notes_on_the_results": {"notes": ["The plasma frequency is 2.99 eV in the ab plane and 3.11 along c, with a root mean square of 3.03. On their own k-mesh, these sums have 0.30 states per eV and atom at the Fermi level.", "The resistivity times λ is 23.4 × 10⁻¹⁶ Ω m² in the ab plane and 25.9 along c, with a harmonic mean of 24.2.", "The remaining notes are on the crystal's structure and ground state.", "The crystal's relaxation moved far from the starting structure."]}, "run_times": {"this_property": ["r²SCAN single point with band energies, 5 runs (10 atoms, 672 k-points, spin-polarised): from 17 s (bands at 112 k-points) to 36 s (bands at 654 k-points) on 16 vCPUs (AMD EPYC), summing to 2.4 min.", "BoltzTraP2, band interpolation and Boltzmann transport, 3 runs (10 atoms, 10 bands): from 5 s (112 irreducible k-points) to 8 s (654 irreducible k-points) on 4 vCPUs (AMD EPYC), summing to 19 s.", "Together these used 40 vCPU-minutes."]}}